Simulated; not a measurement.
{"formula": "PtS", "space_group": "P4_2/m", "property": "point defect", "of": {"defect": "Se on S's site"}, "method": {"name": "HSE06 supercell at one k-point, with the atoms held where r²SCAN left them after a search in PBEsol, and corrected for its size", "program": "VASP 6.6.1, with our DFT code for the band gap and the permittivities, and pydefect 0.10.1 for the correction", "known_error": "This sort of defect wasn't checked systematically, but donors' levels deeper than 0.1 eV were 0.3 eV from measured ones on average, and anion vacancies' 0.5 eV."}, "notes": ["Charges from +2 to −2 were calculated, in a supercell of 64 atoms whose images lie 11.3 Å apart. There, at one mean-value k-point, away from Γ, VASP relaxed 13 defect structures with PBEsol, and then, with r²SCAN, the best at each charge that the defect held. A relaxation stops, often at its first step in the second functional, once it is predicted to gain under 4 meV more in the first or 8 meV in the second, and that gain is counted. One that runs out of steps may have up to 50 meV left. The size correction (after Kumagai and Oba) uses a static permittivity of 15.3 to 15.9 by axis, from our DFT code's perturbation theory with r²SCAN. That functional gives this crystal a direct gap of only 0.54 eV, so the permittivity is a rough one, from a coarse k-mesh that avoids the points of high symmetry.", "An electron that might trap itself beside it wasn't sought. Only the nearest neighbours are listed, so longer bonds may be left out.", "The remaining notes are on the crystal's structure and ground state.", "A real form can lie above another if it is made at high pressure or temperature. DFT can also misrank two forms, as r²SCAN puts rutile above anatase, and hcp Co above bcc."], "caution": "The crystal's structure or ground state is in some doubt; see the notes after the results.", "values": {"host_band_gap_eV": 1.25, "stable_charges": [0], "transition_levels": []}, "structure": {"cell": {"a": 6.45, "c": 6.616}, "sites": [["Pt", "2c", 0, 0.5, 0], ["Pt", "2e", 0, 0, 0.25], ["Pt", "4j", 0.4709, 0.2556, 0], ["S", "8k", 0.1937, 0.3072, 0.2269]], "relaxed_in": "r²SCAN", "starting_structure": "a calculated one from the Materials Project"}, "ground_state": {"method": "r²SCAN", "program": "our DFT code", "energy_above_hull_meV_per_atom": 36, "magnetic_order": "none"}, "notes_on_the_results": {"notes": ["VASP then ran HSE06 on one of the defect's structures and on the perfect cell, with the atoms held. Those are the states that were stable in r²SCAN or might become so, and the hybrid hasn't tested any other charge. The valence-band top is the perfect cell's highest level, moved by r²SCAN's step from its k-point to the true top, and the gap of 1.3 eV is HSE06's by our DFT code. These values leave out spin–orbit coupling, which narrows the ground state's gap by 0.07 eV.", "The defect is neutral at every Fermi level, with no level found in the gap. No positive state was found to be stable in the gap. No negative state was found to be stable in the gap.", "Counting from the valence-band top, the study from r²SCAN's energies, in the same gap, has no level in the gap.", "At a charge of 0, it has 4 Pt at 2.41 to 2.44 Å, where S had 4 Pt at 2.32 to 2.36 Å.", "The remaining notes are on the crystal's structure and ground state.", "The crystal lies 36 meV per atom above another structure of this formula, a measured one (COD 1011334) in space group P4_2/mmc.", "In r²SCAN, a gap as narrow as this crystal's is often half the real one, or less."]}, "run_times": {"this_property": ["Our DFT code, r²SCAN single point (16 atoms, 36 k-points): 6 s on 4 vCPUs (AMD EPYC).", "Our DFT code, HSE06 single point with band energies (16 atoms, 54 k-points, bands at 5 k-points): 1.7 min on 16 vCPUs (AMD EPYC).", "Our DFT code, r²SCAN single point with band energies (16 atoms, 5×5×5 k-mesh, bands at 4 k-points): 14 s on 4 vCPUs (AMD EPYC).", "Our DFT code, r²SCAN DFPT permittivity and Born charges with their ground state (16 atoms, 32 k-points): 2.5 min on 16 vCPUs (AMD EPYC).", "Our DFT code, r²SCAN DFPT Γ-point phonons with their ground state (16 atoms, 32 k-points): 10 min on 16 vCPUs (AMD EPYC).", "pydefect, finite-size charge corrections, 12 runs: 1 to 2 s each on 4 vCPUs (AMD EPYC), summing to 15 s.", "Its runs, timed or not, include those on the perfect crystal, and the semilocal search for the defect's structures."]}}